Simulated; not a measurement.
{"formula": "K2MnBr4Cl2", "space_group": "C2/m", "property": "relaxed structure and formation energy", "method": {"name": "r²SCAN+U+rVV10 (U = 1.7 eV on Mn)", "program": "dft", "known_error": "On oxides and halides with a U in our tests, it missed measured formation enthalpies by 0.03 eV per atom and volumes by 2% on average. Its competing phases and elements may have used any of our builds. Put on one zero, their energies agreed within 0.13 meV per atom in nine of ten, but about one magnetic run in fifty ended in another state."}, "notes": ["A learned potential took the relaxation's first steps, and DFT finished it. No distortion of lower symmetry was looked for, except any that an order of spins or orbitals brings, so the crystal may be unstable against one.", "The hull is built from a list of measured and predicted phases of these elements, in the same method. Most of those were relaxed by a learned potential and then loosely by DFT, which in a few left the potential's cell as it was.", "The energies of the metals with a U, and of O₂, F₂ and Cl₂, each have a shift that is fitted to measured formation enthalpies.", "The formation energy is relative to bcc K, Mn's fitted energy, solid Br₂ and Cl₂'s fitted energy.", "Its gap is called direct or indirect in the zone of the magnetic cell, which is twice as large as the crystal's primitive cell and folds its bands.", "In our tests on five chlorides and bromides, the gap in r²SCAN with a U was up to 1.5 eV too narrow.", "r²SCAN+U+rVV10 can choose the wrong magnetic order, or give one to a crystal that really has none."], "structure": {"cell": {"a": 12.07, "b": 7.119, "c": 7.27, "beta": 127.26}, "sites": [["K", "4i", 0.2483, 0, 0.7691], ["Mn", "2a", 0, 0, 0], ["Br", "8j", 0.0234, 0.2446, 0.2638], ["Cl", "4i", 0.2357, 0, 0.1958]], "relaxed_in": "r²SCAN+U+rVV10 (U = 1.7 eV on Mn)", "before_relaxation": {"source": "a calculated one, made by putting other elements into a structure from the Materials Project or the Crystallography Open Database and relaxing it with the learned potential PET-OMat", "space_group": "C2/m", "cell": {"a": 12.567, "b": 7.298, "c": 7.372, "beta": 125.4}, "sites": [["K", "4i", 0.2473, 0, 0.7607], ["Mn", "2a", 0, 0, 0], ["Br", "8j", 0.0231, 0.2388, 0.2576], ["Cl", "4i", 0.2201, 0, 0.175]]}}, "values": {"formation_energy_eV_per_atom": -1.402, "energy_above_hull_meV_per_atom": 60, "band_gap_eV": 0.54, "gap_is_direct": false, "least_direct_gap_eV": 0.66, "density_g_per_cm3": 3.5, "volume_Å3_per_atom": 27.62, "magnetic_order": "antiferromagnetic", "kind_of_order_is_decided_in_this_method": true, "net_moment_μB_per_formula_unit": 0.0, "dimensions_of_bonding": 3, "is_polar": false, "nearest_neighbours_Å": {"Mn–Cl": 2.28, "Mn–Br": 2.48, "K–Cl": 3.2}, "neighbours": {"K": "3 Cl (1 at 3.20 and 2 at 3.57 Å) and 8 Br at 3.43 to 3.59 Å [1 more Cl at 4.08 Å]", "Mn": "2 Cl at 2.28 Å and 4 Br at 2.48 Å [MnCl₂Br₄ octahedron]", "Br": "1 Mn at 2.48 Å and 4 K at 3.43 to 3.59 Å", "Cl": "1 Mn at 2.28 Å and 3 K (1 at 3.20 and 2 at 3.57 Å)"}, "lowest_mixture_of_other_formulas": [{"formula": "KBr3", "space_group": "Pnma", "share_of_atoms": 0.444, "formation_energy_eV_per_atom": -1.036, "structure_is_by_analogy": true}, {"formula": "KMnCl3", "space_group": "Pnma", "share_of_atoms": 0.37, "formation_energy_eV_per_atom": -1.919, "structure_is_from": "the Materials Project"}, {"formula": "KMnBr3", "space_group": "Pnma", "share_of_atoms": 0.185, "formation_energy_eV_per_atom": -1.572, "structure_is_from": "the Materials Project"}], "energy_above_that_mixture_meV_per_atom": 60}, "notes_on_the_results": {"notes": ["Another structure of this formula, one from Alexandria in space group I4/mmm, lies 3 meV per atom above the crystal, which counts as a tie, and has nearly the same volume.", "Occupations of the d shells' natural orbitals, out of 1 for each spin, with U = 1.7 eV on Mn: Mn, majority 1.00 × 3, 0.75, 0.67 and minority 0.30, 0.29, 0.08 × 2, 0.07."]}, "run_times": {"relaxation_and_ground_state": ["The learned potential PET-OMat, first guess at the structure, which DFT may not use (9 atoms): 11 s on 4 vCPUs (AMD EPYC).", "r²SCAN+U+rVV10 single point, 4 runs (9 atoms, spin-polarised): from 8 s (80 k-points, light settings) to 21 s (72 k-points, light settings) on 4 vCPUs, summing to 57 s.", "r²SCAN+U+rVV10 single point, 11 runs (spin-polarised): from 7 s (18 atoms, 42 k-points, light settings) to 29 s (18 atoms, 80 k-points) on 16 vCPUs (Intel Xeon), summing to 2.8 min.", "r²SCAN+U+rVV10 relaxation (9 atoms, 4×4×4 k-mesh, spin-polarised, 6 steps): 11 s on 16 vCPUs (AMD EPYC).", "r²SCAN+U+rVV10 single point with band energies, 2 runs (18 atoms, 80 k-points, spin-polarised): 25 s (bands at 30 k-points) and 41 s (bands at 133 k-points) on 16 vCPUs.", "Together these used 69 vCPU-minutes."]}}